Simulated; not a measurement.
{"formula": "CsOs2O6", "space_group": "Fd-3m", "property": "sound speeds, the Debye temperature, and rough estimates of the thermal conductivity", "method": {"name": "Christoffel's equation for sound, starting from the crystal as relaxed in PBE", "program": "dft", "run_in": "PBE", "by_quantity": ["Debye temperature, longitudinal speed of sound, transverse speed of sound: PBE, from the elastic constants"], "in_general": "The elastic constants, from strained cells in the ground state's own method, give the speeds and the Debye temperature. Cahill's model gives the conductivity of a glass, and Slack's formula a rough one for the crystal, with no scattering calculated and the anharmonicity guessed from Poisson's ratio. In our test on 51 measured crystals, with r²SCAN's elastic constants, Slack's was typically off by a factor of 2.6, either way. The ground state's own program gives the stresses. Our own scripts fit the elastic constants to them, and apply the published formulas."}, "values": {"longitudinal_sound_speed_of_a_polycrystal_in_km/s": 5.74, "shear_sound_speed_of_a_polycrystal_in_km/s": 3.35, "Debye_mean_of_the_sound_speeds_in_km/s": 3.71, "highest_sound_speed_in_any_direction_in_km/s": 5.89, "lowest_sound_speed_in_any_direction_in_km/s": 3.09, "acoustic_impedance_of_a_polycrystal_in_MRayl": 43.2, "Debye_temperature_from_the_elastic_constants_in_K": 449, "least_lattice_thermal_conductivity_at_300_K_by_Cahill's_model_in_W/(m_K)": 1.0, "lattice_thermal_conductivity_at_300_K_by_Slack's_formula_in_W/(m_K)": null}, "structure": {"origin_choice": 2, "cell": {"a": 10.243}, "sites": [["Cs", "8a", 0.125, 0.125, 0.125], ["Os", "16d", 0.5, 0.5, 0.5], ["O", "48f", 0.4366, 0.125, 0.125]], "relaxed_in": "PBE", "starting_structure": "a calculated one from the Materials Project"}, "notes_on_the_results": {"notes": ["Sound, from the elastic constants by the DFT code's PBE: in a polycrystal 5.74 km/s lengthwise and 3.35 in shear, from a bulk modulus of 135 GPa, a shear modulus of 84.7 GPa and a density of 7.53 g/cm³. Its acoustic impedance is 43.2 MRayl.", "The three waves' speeds in km/s are 5.54, 3.54 and 3.54 along a. Over all directions they range from 3.09 to 5.89.", "Debye temperature: 449 K, from a mean speed of 3.71 km/s, which is over the single crystal's directions and weights the slowest waves most.", "Cahill's model gives 1.00 W/(m K) at 300 K for the conductivity that its lattice would have as a glass, which is roughly the least that it could have.", "In PBE it is a metal, whose electrons carry and scatter heat, so Slack's estimate is left out."]}, "run_times": {"this_calculation": ["PBE relaxation in a fixed cell for the elastic constants, 2 runs (18 atoms, 10×10×10 k-mesh, 5 steps): 66 to 73 s each on 16 vCPUs (AMD EPYC)."]}}